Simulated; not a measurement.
{"formula": "K3Pr2TbSe6", "space_group": "C2/m", "property": "relaxed structure and formation energy", "method": {"name": "r²SCAN+rVV10", "program": "our DFT code"}, "notes": ["A learned potential took the relaxation's first steps, and DFT finished it. No distortion of lower symmetry was looked for, except any that an order of spins or orbitals brings, so the crystal may be unstable against one.", "The hull is built from a list of measured and predicted phases of these elements, in the same method. Most of those were relaxed by a learned potential and then loosely by DFT, which in a few left the potential's cell as it was.", "A label such as K1 counts that element's sites, in the structure's order.", "The formation energy is relative to bcc K, double hcp Pr, hcp Tb (taken without spin, though weak 5d moments would lower that metal by about 20 meV per atom in r²SCAN with 4f frozen) and trigonal Se.", "Our list of phases has no other structure of this formula, so none was compared.", "Pr and Tb are calculated as trivalent, with their 4f electrons held in the core, so those moments and levels are left out. Their PAW files are pslibrary's, regenerated with an added f projector that was set by agreement with VASP.", "Holding 4f in the core leaves false steps in formation energy from one lanthanide to the next. The energy above the hull mostly cancels these steps. A frozen 4f shell overstates the lanthanides' contraction. In our r²SCAN tests against measured cells, insulators' volumes were typically 2% too large with Pr or Nd and 1 to 2% too small with Dy to Tm, against 0.5% too large with Y, La or Lu.", "The gap in r²SCAN+rVV10 is usually too narrow, but the 4f levels that are left out, above all Pr's and Tb's, can really lie inside a wide gap, and make the real one narrower still."], "structure": {"cell": {"a": 7.437, "b": 12.883, "c": 7.964, "beta": 108.15}, "sites": [["K", "2a", 0, 0, 0], ["K", "4g", 0, 0.3317, 0], ["Pr", "4h", 0, 0.1664, 0.5], ["Tb", "2d", 0, 0.5, 0.5], ["Se", "4i", 0.247, 0, 0.7137], ["Se", "8j", 0.2332, 0.3378, 0.7132]], "relaxed_in": "r²SCAN+rVV10", "before_relaxation": {"source": "a calculated one from the Alexandria database", "space_group": "C2/m", "cell": {"a": 7.503, "b": 12.996, "c": 8.103, "beta": 107.99}, "sites": [["K", "2a", 0, 0, 0], ["K", "4g", 0, 0.3321, 0], ["Pr", "4h", 0, 0.1665, 0.5], ["Tb", "2d", 0, 0.5, 0.5], ["Se", "4i", 0.2453, 0, 0.7101], ["Se", "8j", 0.2324, 0.3375, 0.7101]]}}, "values": {"formation_energy_eV_per_atom": -2.034, "energy_above_hull_meV_per_atom": 3, "band_gap_eV": 2.17, "gap_is_direct": false, "least_direct_gap_eV": 2.57, "density_g_per_cm3": 4.73, "volume_Å3_per_atom": 30.21, "magnetic_order_without_4f_moments": "none", "dimensions_of_bonding": 3, "is_polar": false, "nearest_neighbours_Å": {"Tb–Se": 2.9, "Pr–Se": 2.99, "K–Se": 3.27}, "neighbours": {"K1": "6 Se (4 at 3.27 and 2 at 3.34 Å) [KSe₆ octahedron, angles 79 to 101°]", "K2": "6 Se (2 at 3.27, 2 at 3.28 and 2 at 3.33 Å) [KSe₆ octahedron, angles 79 to 99°]", "Pr": "6 Se at 2.99 Å [PrSe₆ octahedron, angles 85 to 94°]", "Tb": "6 Se at 2.90 Å [TbSe₆ octahedron]", "Se1": "1 Tb at 2.90 Å, 2 Pr at 2.99 Å and 3 K (2 at 3.28 and 1 at 3.34 Å)", "Se2": "1 Tb at 2.90 Å, 2 Pr at 2.99 Å and 3 K (2 at 3.27 and 1 at 3.33 Å)"}, "lowest_mixture_of_other_formulas": [{"formula": "KPrSe2", "space_group": "R-3m", "share_of_atoms": 0.667, "formation_energy_eV_per_atom": -2.027, "structure_is_by_analogy": true}, {"formula": "KTbSe2", "space_group": "R-3m", "share_of_atoms": 0.333, "formation_energy_eV_per_atom": -2.06, "structure_is_by_analogy": true}], "energy_above_that_mixture_meV_per_atom": 3}, "notes_on_the_results": {"notes": ["Through its 6 Se, Pr shares edges with 3 Pr and 3 Tb. Through its 6 Se, Tb shares edges with 6 Pr. That count leaves out K.", "No moments survive from a start with parallel spins.", "The band gap is indirect, from Γ to the zone-boundary point k = (0, 1, 0). The least direct gap lies at the zone-boundary point k = (0.5, 0.5, −0.5). Here k is in the reciprocal axes of the conventional cell."], "on_the_method": {"known_error": "On compounds with a large volume per atom in our tests, it missed measured formation enthalpies by 0.06 eV per atom and volumes by 1.7% on average. Its competing phases and elements may have used any of our builds. Put on one zero, their energies agreed within 0.13 meV per atom in nine of ten, but about one magnetic run in fifty ended in another state."}}, "run_times": {"relaxation_and_ground_state": ["The learned potential PET-OMat, first guess at the structure, which DFT may not use (12 atoms): 11 s on 4 vCPUs (Intel Xeon).", "Our DFT code, r²SCAN+rVV10 single point (12 atoms, 3×3×3 k-mesh, spin-polarised): 36 s on 4 vCPUs (Intel Xeon).", "Our DFT code, r²SCAN+rVV10 single point (12 atoms, 108 k-points): 15 s on 16 vCPUs (Intel Xeon).", "Our DFT code, r²SCAN+rVV10 relaxation (12 atoms, 3×3×3 k-mesh, 5 steps): 8 s on 16 vCPUs (Intel Xeon).", "Our DFT code, r²SCAN+rVV10 single point with band energies, 2 runs (12 atoms, 3×3×3 k-mesh): 5 s (bands at 47 k-points) and 15 s (bands at 69 k-points) on 16 vCPUs.", "Our DFT code, r²SCAN+rVV10 single point with band energies (12 atoms, 3×3×3 k-mesh, bands at 15 k-points): 23 s on 4 vCPUs (Intel Xeon).", "Together these used 16 vCPU-minutes."]}}